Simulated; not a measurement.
{"property": "capture of carriers at a defect's level", "host": "β-Si₃N₄", "formula": "Si3N4", "space_group": "P6_3/m", "defect": "Mn on a site of Si", "symbol": "Mn_Si", "level": "(+1/0)", "series": ["Capture at the levels of Mn_Si in β-Si₃N₄", "Capture at the (+1/0) level of Mn_Si in β-Si₃N₄, alone and with a neighbouring defect", "Capture at the (+1/0) level of defects on a site of Si in β-Si₃N₄", "Capture at the (+1/0) level of Mn on a cation's site, in several hosts"], "method": "Every value is calculated by DFT, and not measured, in our plane-wave PAW DFT code. Each is under its method's name: the screened hybrid HSE06; DD-r²SCAN, which is r²SCAN with a share of 1/ε∞ = 0.248 of unscreened exact exchange; the middle-range hybrid HISS; or plain r²SCAN, whose gap is too narrow. The cell has 168 sites, on r²SCAN's lattice, with one mean-value k-point and smooth cutoffs centred on 480 eV (HSE06 and HISS) and 510 eV (DD-r²SCAN and r²SCAN). Each charge's start came from a search of many sites, shapes and spins in r²SCAN and HSE06. HSE06 relaxed those starts. To find two states that a downhill path joins, one charge's structure is then given the other charge and relaxed. Each method relaxed both states at those spins, and followed each along the line through the minima, with closed shells kept unpolarised. Lower electronic states were searched for at both minima's structures, and not at the other points. The points take a looser SCF tolerance than the default, which moved a test's energy by under 0.2 meV. Where the carrier leaves its orbital on the defect, the difference of the two curves is extended as a straight line. Levels have Kumagai and Oba's correction (Phys. Rev. B 89, 195205), and count from that method's own band edges. The ions beyond the cell are added, as a second vibration that a point charge displaces, to the relaxation energies, Huang–Rhys factors, light, barriers and cross-sections. Cross-sections follow Alkauskas, Yan and Van de Walle (Phys. Rev. B 90, 075202), on each method's anharmonic curves. All take HSE06's electron–phonon coupling with the bands within 26 meV of the edge, uncorrected for the cell's charge, and a point charge's Sommerfeld factor at HSE06's harmonic mean mass. That analysis is by our own code. There is no spin–orbit coupling, dispersion term, vibrational entropy or narrowing of the gap by vibrations.", "lab_check": {"result": "This kind missed most of the marks that were set before it was compared with measurements. Only its levels passed. The figures are HSE06's, mostly for Si, Ge and GaN, and no gate oxide or silicon nitride was checked.", "levels": "Passed in HSE06 and DD-r²SCAN, and missed in the other two. 55 of 57 were found, and missed by 0.13 eV on average (10% of the gap), and by up to 0.67. DD-r²SCAN's missed by 0.13, HISS's by 0.18 and r²SCAN's by 0.28. Differences within a host missed by 0.14 eV, which is 90% of their mean size, though those over 0.2 eV had the right sign in 93% of pairs. The only three in oxides (Ga₂O₃ and ZnO) were all about 0.4 eV too shallow (34 to 71% of their depth). HSE06's gaps of GaN and AlN are 8% too narrow, and the other hybrids' 5 to 16% too wide. Oxides' gaps may be further off.", "relaxation_energies": "Missed. 20 were too large by 0.17 eV on average (53% of the measured mean), as an offset and not a factor, and the other hybrids' were larger still. In GaN about 0.07 eV of that comes from how the measured ones are defined. Changes within a host were good to 28%, and those over 0.1 eV had the right sign in 96% of pairs. Ten phonon energies were 37% too low, largely as they leave out the ions beyond the cell.", "light": "Missed. All 16 energies were too low, by 0.45 eV on average (17%; DD-r²SCAN's missed by 12% and HISS's by 11%) and by up to 1.3 in ZnO, though changes over 0.2 eV within a host all had the right sign. Ten widths in GaN were within 11% on average, but their order was unreliable.", "cross_sections": "Missed badly. 30 of 44 got a value. The 16 that release under three times their relaxation energy were off by a median factor of 10, and by up to 10⁵. The other 14 were off by a median factor of about 6,000, and by up to 10¹⁰ or more, nearly all too low, as were all 7 at attractive centres.", "barriers": "Missed. The cross-sections' own had a value for only 11, which missed by 0.02 eV on average, or as much as their size. Of the 16 classical barriers on the curves, 8 were under 0.1 eV, and the rest were 0.12 to 2.3 eV. So a high barrier or a small cross-section here doesn't show that the real capture is slow."}, "known_error": "A random sample, of 69 levels of 25 defects, was repeated in HSE06 in a cell about twice as large, at one k-point. In gaps over 2 eV the levels moved by 0.3% of the gap on average, the relaxation energies by 1.5% of their mean and the barriers by 5% of theirs. In narrower gaps those were 1.3%, 7% and 27%, the last mostly in a few cases. Cross-sections typically moved under twofold, but at worst by over 10⁵ (in Ge). By the later, fuller set of those repeats, about one in nine distances between the minima, and one in seven Huang–Rhys factors, moved by 10% or more. Searching 26 crossings in all coordinates changed their barriers by about 20% of their mean, and lowered 5 by over 0.1 eV. In a small cell, VASP's HSE06 repeated 172 sums of the two relaxation energies to 0.3% of their mean in the wider gaps, and to 0.5% in the narrower. In one more it ended in another electronic state, and was 55% higher. A barrier that rests on an extended curve is rough. Searching 47 defects again, with three times the random moves, found a state that was over 0.1 eV lower at 5 of their 154 stable charges (3%), all in oxides.", "definitions": "Q is the mass-weighted distance along the straight line from the higher charge's minimum (x = 0) to the lower's (x = 1). A charge's relaxation energy is its energy at the other's structure above its own minimum. Its phonon energy is from the cell's curvature along Q about that minimum, and its Huang–Rhys factor counts the phonons in its relaxation. A barrier on the curves is the least classical energy at which the two states meet, with the carrier at its band's edge. Tunnelling or a crossing off the line can make a real activation energy far lower, and a repulsive centre's field adds to it. Marcus's is (released − λ)²/4λ, for the mean relaxation energy λ, where the two are within twofold. A capture is inverted if it releases more than the final charge's relaxation energy. Light's energies are vertical ones, between the level and that band's edge. They're given where they lie in the gap and both charges keep the carrier on the defect, and don't show that it glows. A width is at half height, for a Gaussian. It takes one vibration along the line for all those in the cell, and so is narrower than they would give wherever soft and stiff ones both take part. A cross-section is for direct capture by many phonons alone, into one final structure, and is the coefficient over √(3kT/m), with the density-of-states mass. It leaves out capture through excited or hydrogen-like states, other vibrations, Auger capture and light, so a real one can be far larger. The carrier is taken to be in its band, though many oxides trap holes by themselves. A host's atom between the sites, with an empty site beside it, has sometimes just swung aside by about 1 Å, with its bonds whole. A small v is a vacancy.", "band_gap_eV": {"HSE06": 5.77, "DD-r²SCAN": 6.95, "HISS": 6.62, "r²SCAN": 4.99}, "level_above_valence_band_eV": {"HSE06": 0.62, "DD-r²SCAN": 0.86, "HISS": 0.69, "r²SCAN": 0.49}, "distance_between_the_minima_u½Å": {"HSE06": 1.11, "DD-r²SCAN": 1.12, "HISS": 1.1, "r²SCAN": 1.1}, "longest_move_of_an_atom_Å": {"HSE06": 0.11, "DD-r²SCAN": 0.11, "HISS": 0.11, "r²SCAN": 0.11}, "part_of_each_relaxation_energy_from_ions_beyond_the_cell_eV": 0.21, "states": [{"charge": 1, "net_spin_μB": 2, "structure_in_HSE06": "One Mn lies on a 4-fold site of Si, with 4 N at 1.73 to 1.78 Å.", "relaxation_is_a_rough_one_from_an_extended_curve_in": "r²SCAN", "relaxation_energy_eV": {"HSE06": 0.74, "DD-r²SCAN": 0.72, "HISS": 0.77, "r²SCAN": 0.68}, "phonon_energy_meV": {"HSE06": 63, "DD-r²SCAN": 63, "HISS": 67, "r²SCAN": 59}, "Huang_Rhys_factor": {"HSE06": 10.0, "DD-r²SCAN": 9.8, "HISS": 10.0, "r²SCAN": 9.6}}, {"charge": 0, "net_spin_μB": 3, "structure_in_HSE06": "One Mn lies on a 4-fold site of Si, with 4 N at 1.80 to 1.85 Å.", "relaxation_energy_eV": {"HSE06": 0.84, "DD-r²SCAN": 0.87, "HISS": 0.92, "r²SCAN": 0.75}, "phonon_energy_meV": {"HSE06": 65, "DD-r²SCAN": 66, "HISS": 69, "r²SCAN": 62}, "Huang_Rhys_factor": {"HSE06": 11.0, "DD-r²SCAN": 12.0, "HISS": 12.0, "r²SCAN": 10.0}}], "electron_capture": {"reaction": "Mn_Si(+1) + e⁻ → Mn_Si(0)", "centre": "attractive", "energy_released_eV": {"HSE06": 5.14, "DD-r²SCAN": 6.09, "HISS": 5.94, "r²SCAN": 4.5}, "barrier_rests_on_an_extended_curve_in": "HSE06, DD-r²SCAN, HISS and r²SCAN", "barrier_on_the_curves_eV": {"HSE06": "over 2.5", "DD-r²SCAN": "over 2.5", "HISS": "over 2.5", "r²SCAN": "over 2.5"}, "Marcus's_barrier_eV": {"HSE06": "over 2.5", "DD-r²SCAN": "over 2.5", "HISS": "over 2.5", "r²SCAN": "over 2.5"}, "emitted_light_eV": {"HSE06": 4.31, "DD-r²SCAN": 5.22, "HISS": 5.02, "r²SCAN": 3.74}, "its_width_at_0_K_eV": {"HSE06": 0.63, "DD-r²SCAN": 0.64, "HISS": 0.67, "r²SCAN": 0.59}, "absorbed_light_that_frees_the_carrier_eV": {"DD-r²SCAN": 6.8}, "doubts_on_the_cross_section": "In HSE06 the capture releases over three times its relaxation energy, where one vibration gives far too little, and other routes usually take over. The coupling along the line is very weak, as it is where symmetry forbids it, so other vibrations, or a band just past the edge, may carry the capture. An attractive centre often captures much faster through its hydrogen-like states.", "direct_multiphonon_cross_section_at_300_K_cm²": {"HSE06": "under 1e-24", "DD-r²SCAN": "under 1e-24", "HISS": "under 1e-24", "r²SCAN": "under 1e-24"}, "in_HSE06": {"coupling_eV_per_u½Å": 0.0, "coupling_taken_at": "Mn_Si(0)", "Sommerfeld_factor_at_300_K": 14.0}}, "hole_capture": {"reaction": "Mn_Si(0) + h⁺ → Mn_Si(+1)", "centre": "neutral", "energy_released_eV": {"HSE06": 0.62, "DD-r²SCAN": 0.86, "HISS": 0.69, "r²SCAN": 0.49}, "barrier_rests_on_an_extended_curve_in": "DD-r²SCAN and r²SCAN", "barrier_on_the_curves_eV": {"HSE06": 0.01, "DD-r²SCAN": 0.01, "HISS": 0.0, "r²SCAN": 0.01}, "Marcus's_barrier_eV": {"HSE06": 0.01, "DD-r²SCAN": 0.0, "HISS": 0.01, "r²SCAN": 0.02}, "emitted_light_eV": {"DD-r²SCAN": 0.15}, "absorbed_light_that_frees_the_carrier_eV": {"HSE06": 1.46, "DD-r²SCAN": 1.73, "HISS": 1.6, "r²SCAN": 1.24}, "direct_multiphonon_cross_section_at_300_K_cm²": {"HSE06": 5.4e-15, "DD-r²SCAN": 5.9e-15, "HISS": 5.7e-15, "r²SCAN": 4.1e-15}, "its_range_among_the_hybrids_in_decades": 0.0, "in_HSE06": {"coupling_eV_per_u½Å": 0.046, "coupling_taken_at": "Mn_Si(+1)", "Sommerfeld_factor_at_300_K": 1.0, "coefficient_at_300_K_cm³_per_s": 6.2e-08, "cross_section_cm²": {"150 K": 7.9e-15, "450 K": 4e-15}, "its_activation_energy_near_300_K_eV": -0.02}}, "agreement_between_methods": {"the_level_lies": {"in the gap's lower half": "HSE06, DD-r²SCAN, HISS and r²SCAN"}, "the_lower_barrier_on_the_curves_is": {"the hole's": "HSE06, DD-r²SCAN, HISS and r²SCAN"}, "the_electron's_capture_is": {"inverted": "HSE06, DD-r²SCAN, HISS and r²SCAN"}, "the_hole's_capture_is": {"not inverted": "HSE06, HISS and r²SCAN", "inverted": "DD-r²SCAN"}, "range_of_λ_among_the_hybrids_as_percent_of_its_mean": 6}, "atoms_in_HSE06": {"orbital_that_takes_the_carrier": "By Löwdin's projections at x = 0.5 and one k-point, which can make like atoms differ, it has 38% on Mn1 (mostly d), 20% on N1 (mostly p), 13% on N3 (mostly p) and 13% on N4 (mostly p), and 1% on the half of the atoms that is furthest from the defect.", "bonds_and_near_distances_that_change_most_Å_from_+1_to_0": ["N1–Mn1 1.733 → 1.824", "N3–Mn1 1.781 → 1.845", "N4–Mn1 1.781 → 1.844", "Si2–N1 1.784 → 1.721", "Si3–N1 1.784 → 1.723", "Si1–N3 1.750 → 1.691"], "columns": "atom | place at x = 0, in Å from the defect's middle | move to x = 1, in Å | moments at x = 0 and 1, in μB | Bader charges likewise", "nearest_atoms": ["Mn1 | 0.00 0.00 0.00 | 0.04 0.06 0.00 | 1.91 2.69 | 1.76 1.74", "N1 | -0.24 -1.72 0.00 | 0.01 -0.03 0.00 | -0.08 0.02 | -1.78 -1.99", "N2 | -1.61 0.72 0.00 | -0.01 0.04 0.00 | 0.02 0.00 | -1.88 -1.98", "N3 | 0.79 0.55 1.50 | 0.03 -0.02 0.10 | 0.04 0.07 | -1.91 -2.10", "N4 | 0.79 0.55 -1.50 | 0.03 -0.01 -0.10 | 0.04 0.07 | -1.91 -2.10", "Si1 | -0.04 0.02 2.95 | 0.01 0.00 0.03 | 0.01 0.02 | 3.19 3.20", "Si2 | 1.20 -2.77 0.00 | -0.04 0.02 0.00 | 0.00 0.01 | 3.19 3.19", "Si3 | -1.89 -2.39 0.00 | 0.05 0.02 0.00 | 0.00 0.01 | 3.19 3.19"]}, "curves_in_HSE06": {"columns": "x | Q in u½Å | the cell's energy in eV above its own minimum, of Mn_Si(+1) | of Mn_Si(0). Brackets mark a point that the curve leaves out, as one charge's electrons are changing their state there or before it, and a dash one that wasn't obtained.", "points": ["-2.03 | -2.24 | 2.607 | –", "-1.50 | -1.66 | 1.406 | –", "-1.00 | -1.10 | 0.607 | (2.244)", "-0.49 | -0.55 | 0.146 | 1.420", "0.00 | 0.00 | 0.000 | 0.633", "0.25 | 0.28 | 0.036 | 0.355", "0.50 | 0.55 | 0.142 | 0.157", "0.75 | 0.83 | 0.313 | 0.039", "1.00 | 1.11 | 0.538 | 0.000", "1.47 | 1.63 | (0.970) | 0.138", "1.98 | 2.20 | – | 0.597", "2.51 | 2.78 | – | 1.395", "3.07 | 3.40 | – | 2.592"]}, "host_crystal": {"primitive_cell_Å": ["0.0000 0.0000 -2.9061", "3.8027 -6.5865 0.0000", "-7.6055 0.0000 0.0000"], "supercell_matrix": [[0, 2, 1], [0, 1, -1], [-4, -1, 0]], "nearest_image_Å": 13.2, "means_over_directions_in_r²SCAN": {"optical_permittivity": 4.02, "static_permittivity": 7.75, "mean_longitudinal_optical_phonon_meV": 130}, "masses_of_one_band_and_valley_in_HSE06": {"electron": {"density_of_states": 0.71, "harmonic_mean": 0.47}, "hole": {"density_of_states": 1.0, "harmonic_mean": 0.96}}}, "run_times": ["HSE06 relaxation and search for lower electronic states in our DFT code, 3 runs (168 atoms): 22 to 27 s each on one H100.", "HSE06 in our DFT code: both charges' relaxations, the points of both curves, and the searches for lower electronic states (168 atoms): 203 s on one H100.", "HSE06 relaxation of the perfect supercell, and band edges in the primitive cell, in our DFT code (168 atoms): 27 s on one H200.", "HSE06 electron–phonon couplings with the band edges in our DFT code (168 atoms): 132 s on one H100.", "DD-r²SCAN in our DFT code: both charges' relaxations, the points of both curves, and the searches for lower electronic states (168 atoms): 215 s on one H100.", "DD-r²SCAN relaxation of the perfect supercell, and band edges in the primitive cell, in our DFT code (168 atoms): 17 s on one H200.", "HISS in our DFT code: both charges' relaxations, the points of both curves, and the searches for lower electronic states (168 atoms): 256 s on one H100.", "HISS relaxation of the perfect supercell, and band edges in the primitive cell, in our DFT code (168 atoms): 37 s on one H200.", "r²SCAN in our DFT code: both charges' relaxations, the points of both curves, and the searches for lower electronic states (168 atoms): 1,270 s on 32 vCPUs (AMD EPYC).", "r²SCAN relaxation of the perfect supercell, and band edges in the primitive cell, in our DFT code (168 atoms): 12 s on 32 vCPUs (AMD EPYC)."]}